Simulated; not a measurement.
{"formula": "Sn3Br5Cl", "space_group": "Cmmm", "property": "Mössbauer parameters", "of": {"nucleus": "119Sn"}, "method": {"name": "r²SCAN+rVV10", "program": "dft", "known_error": "In our tests its isomer shifts missed 27 measured ones by 0.12 mm/s on average, and its splittings were typically a quarter off, and too large for tin(II)."}, "notes": ["The parameters are for atoms at rest. Velocities are for the γ ray of 23.87 keV. The splitting has the sign of eQVzz, for the excited level's tabulated quadrupole moment Q of −132 mb (Stone, IAEA, INDC(NDS)-0833, 2021). A site's number counts its element's sites in the structure's order.", "The isomer shift is against CaSnO₃ or SnO₂, from the density at the nucleus by a straight line that is fitted to the measured shifts of 27 sites. How well it ranks similar crystals hasn't been tested.", "Spin–orbit coupling is left out, which can move the gradients at and beside Sn. In our tests it moved some heavy elements' by next to nothing, and Bi's in Bi₂Se₃ by over half.", "Where the asymmetry is near 1, the signs and Vzz's axis say little.", "The remaining notes are on the crystal's structure and ground state.", "The gap of a halide in r²SCAN+rVV10 is typically 25 to 35% too narrow, by our tests.", "With spin–orbit coupling a gap in r²SCAN+rVV10 is usually too narrow, so it needn't be nearer the real one than the gap without."], "structure": {"cell": {"a": 9.925, "b": 29.14, "c": 4.354}, "sites": [["Sn", "2a", 0, 0, 0], ["Sn", "2c", 0.5, 0, 0.5], ["Sn", "4i", 0, 0.3399, 0], ["Sn", "4j", 0, 0.1689, 0.5], ["Br", "4g", 0.2965, 0, 0], ["Br", "4j", 0, 0.0689, 0.5], ["Br", "4j", 0, 0.271, 0.5], ["Br", "8p", 0.2031, 0.1655, 0], ["Cl", "4j", 0, 0.4034, 0.5]], "relaxed_in": "r²SCAN+rVV10", "starting_structure": "a calculated one from the Alexandria database"}, "values": {"sites": {"Sn1": {"isomer_shift_mm_per_s": 4.19, "quadrupole_splitting_mm_per_s": -0.17, "Vzz_1e21_V_per_m2": 1.92, "asymmetry": 0.53, "Vzz_axis": "along b"}, "Sn2": {"isomer_shift_mm_per_s": 4.24, "quadrupole_splitting_mm_per_s": 0.23, "Vzz_1e21_V_per_m2": -2.66, "asymmetry": 0.46, "Vzz_axis": "along c"}, "Sn3": {"isomer_shift_mm_per_s": 4.23, "quadrupole_splitting_mm_per_s": -0.23, "Vzz_1e21_V_per_m2": 2.79, "asymmetry": 0.01, "Vzz_axis": "along b"}, "Sn4": {"isomer_shift_mm_per_s": 4.18, "quadrupole_splitting_mm_per_s": -0.16, "Vzz_1e21_V_per_m2": 1.7, "asymmetry": 0.94, "Vzz_axis": "along a"}}, "mean_isomer_shift_mm_per_s": 4.21}, "ground_state": {"method": "r²SCAN+rVV10", "program": "dft", "energy_above_hull_meV_per_atom": 72, "magnetic_order": "none"}, "notes_on_the_results": {"notes": ["By Löwdin's projections, Sn1's valence shell holds 1.94 s and 1.44 p electrons, of which the p orbital along the axis of Vzz holds 0.46 electrons, and the two across it 0.49 each on average; Sn2's valence shell holds 1.95 s and 1.39 p electrons, of which the p orbital along the axis of Vzz holds 0.49 electrons, and the two across it 0.45 each on average; Sn3's valence shell holds 1.95 s and 1.38 p electrons, of which the p orbital along the axis of Vzz holds 0.43 electrons, and the two across it 0.47 each on average. These counts move charge from anions to cations, so they compare only between sites with like neighbours, and to about 0.03 electron. In our tests an imbalance of under 0.2 electron followed the gradient poorly. In a few test crystals an s electron was worth about +3.6 mm/s of shift, and a p electron −0.4."]}, "run_times": {"this_property": ["r²SCAN+rVV10 single point with electric field gradients (18 atoms, 60 k-points): 9 s on 16 vCPUs (AMD EPYC).", "r²SCAN+rVV10 single point (18 atoms, 60 k-points): 25 s on 16 vCPUs (Intel Xeon).", "Together these used 9.1 vCPU-minutes."]}}